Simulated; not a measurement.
{"formula": "Ca6Ga2NF", "space_group": "Fm-3m", "property": "electric field gradients and quadrupole couplings", "method": {"name": "r²SCAN", "program": "dft", "known_error": "In our tests on 74 crystals, none a known magnet or with a U, 83 quadrupole couplings lay typically 10% from the measured ones, but small ones can be far off, and in four salts with nearly degenerate d orbitals Fe's Mössbauer splittings were mostly 1.6 to 3 times too large."}, "notes": ["The gradients are for atoms at rest. Vzz is the tensor's principal value of largest size. A coupling is the size of eQVzz/h, for the isotope's tabulated quadrupole moment Q (Stone, IAEA, INDC(NDS)-0833, 2021).", "The gradients are those of the magnetic state, whose order, uneven filling of the orbitals or slight distortion can give a site a gradient or an asymmetry that the structure's symmetry forbids. Where it makes a site's atoms differ, the largest is given. An NQR line leaves out the hyperfine field of that order, which would split it.", "The remaining notes are on the crystal's structure and ground state.", "r²SCAN can give a metal moments that are too large, or that the real one lacks, and can choose the wrong order."], "caution": "The crystal's structure or ground state is in some doubt; see the notes after the results.", "values": {"sites": {"Ca": {"Vzz_1e21_V_per_m2": -2.75, "asymmetry": 0.0, "Vzz_axis": "along ⟨100⟩ (along its bonds to F and N)", "isotope": "43Ca", "quadrupole_coupling_size_MHz": 2.71, "highest_NQR_line_MHz": 0.582}, "Ga": {"Vzz_1e21_V_per_m2": 0.0}, "N": {"Vzz_1e21_V_per_m2": 0.0}, "F": {"Vzz_1e21_V_per_m2": 0.0}}}, "structure": {"cell": {"a": 9.7}, "sites": [["Ca", "24e", 0.2415, 0, 0], ["Ga", "8c", 0.25, 0.25, 0.25], ["N", "4a", 0, 0, 0], ["F", "4b", 0.5, 0.5, 0.5]], "relaxed_in": "r²SCAN", "starting_structure": "a calculated one from the Alexandria database"}, "ground_state": {"method": "r²SCAN", "program": "dft", "energy_above_hull_meV_per_atom": 10, "magnetic_order": "ferromagnetic", "kind_of_order_is_decided_in_this_method": false}, "notes_on_the_results": {"notes": ["Among the atoms of Ca, Vzz lies along 3 different directions.", "The remaining notes are on the crystal's structure and ground state.", "The magnetic order is undecided, since a rougher run with opposed spins, which are slight within the atomic spheres, ended near or below parallel spins and wasn't followed up."]}, "run_times": {"this_property": ["r²SCAN single point with electric field gradients, 2 runs (10 atoms, spin-polarised): 18 s (1,024 k-points) and 29 s (12×12×12 k-mesh) on 16 vCPUs (AMD EPYC)."]}}